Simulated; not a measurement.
{"formula": "Sb2S3", "space_group": "Pnma", "property": "point defect", "of": {"defect": "interstitial Sb"}, "method": {"name": "HSE06 supercell at one k-point, with the atoms relaxed from where r²SCAN+rVV10 left them after a search in PBEsol, and corrected for its size, with r²SCAN+rVV10's changes of energy in a larger supercell of 120 atoms", "program": "VASP 6.6.1, with our DFT code for the band gap and the permittivities, and pydefect 0.10.1 for the correction", "known_error": "This sort of defect wasn't checked systematically, but donors' levels deeper than 0.1 eV were 0.3 eV from measured ones on average, and anion vacancies' 0.5 eV; those tests had no larger supercell and no relaxation in the hybrid."}, "notes": ["Charges from +3 to −1 were calculated, in a supercell of 60 atoms whose images lie 11.2 Å apart. There, at one mean-value k-point, away from Γ, VASP relaxed 43 defect structures with PBEsol, and then, with r²SCAN+rVV10, the best at each charge that the defect held. A relaxation stops, often at its first step in the second functional, once it is predicted to gain under 4 meV more in the first or 8 meV in the second, and that gain is counted. One that runs out of steps may have up to 50 meV left. The size correction (after Kumagai and Oba) uses a static permittivity of 11 to 124 by axis.", "The search stops at a charge of +3, though the defect has more electrons to lose. So a level may be missing where the Fermi level is low.", "Each charge's spin was chosen at a k-point that splits degenerate levels, and in PBEsol unless another came close there, so a higher one may be the true one. Only its likeliest places were calculated, so a lower one may have been missed. Only the nearest neighbours are listed, so longer bonds may be left out.", "The remaining notes are on the crystal's structure and ground state.", "The gap in r²SCAN+rVV10 is typically 20 to 30% too narrow, by our tests."], "caution": "Some of these results are doubtful; see the notes after them.", "values": {"host_band_gap_eV": 1.83, "stable_charges": null, "transition_levels": [{"charges": "+3/+1", "above_valence_band_eV": 0.95, "below_conduction_band_eV": 0.88}, {"charges": "+1/-1", "above_valence_band_eV": 1.43, "below_conduction_band_eV": 0.41}]}, "structure": {"cell": {"a": 11.472, "b": 3.841, "c": 11.215}, "sites": [["Sb", "4c", 0.029, 0.25, 0.1734], ["Sb", "4c", 0.3525, 0.25, 0.9652], ["S", "4c", 0.0496, 0.25, 0.6224], ["S", "4c", 0.2048, 0.25, 0.3092], ["S", "4c", 0.376, 0.25, 0.5607]], "relaxed_in": "r²SCAN+rVV10", "starting_structure": "a measured one from the Crystallography Open Database"}, "ground_state": {"method": "r²SCAN+rVV10", "program": "our DFT code", "energy_above_hull_meV_per_atom": 0, "magnetic_order": "none"}, "notes_on_the_results": {"notes": ["VASP then relaxed the perfect cell and five of the defect's structures in HSE06, on the same lattice but without dispersion forces. The perfect cell's atoms moved by up to 0.04 Å, which gained 0.26 eV, and the defect's structures were given the same moves beforehand. The valence-band top is the perfect cell's highest level, moved by r²SCAN's step from its k-point to the true top. The gap of 1.83 eV is HSE06's by our DFT code on r²SCAN's structure, plus the 0.01 eV by which relaxing widened it at the cell's k-point. These values leave out spin–orbit coupling, which narrows the ground state's gap by 0.05 eV.", "The study in r²SCAN has these doubts. A separate search, for the crystal's doping limits, found this defect lower in the first supercell, with a formation energy at the valence-band top of −2.25 eV at a charge of +5 and −1.52 eV at +4. So which charges are stable isn't settled, nor is any level or energy that this undercuts. The hybrid started only from its structures, so a level beside a charge of +5 and +4 isn't settled here either.", "With r²SCAN+rVV10, VASP also relaxed the states that are stable or nearly so in a larger supercell, of 120 atoms whose images lie 16.0 Å apart, and corrected them likewise. That changed their energies by +0.11 eV at +3, +0.06 eV at +2, −0.19 eV at +1, 0.00 eV at 0 and −0.01 eV at −1. HSE06 wasn't run in that cell, and its energies at those charges are given the same changes. A still larger cell might move a level by up to as much again, either way.", "As the Fermi level rises through the gap, the defect's charge seems to go from +3 to +1, then −1. (+3/+1) lies 0.95 eV above the valence-band top and 0.88 eV below the conduction-band bottom. It takes more than one electron at once (negative U), and there the charge +2 lies 0.32 eV higher. (+1/−1) lies 1.43 eV above the valence-band top and 0.41 eV below the conduction-band bottom. It takes more than one electron at once (negative U), and there the charge 0 lies 0.32 eV higher.", "Counting from the valence-band top, the study from r²SCAN+rVV10's energies, in HSE06's gap of 1.82 eV on r²SCAN's structure, has (+3/+1) at 0.91 eV; (+1/−1) at 1.30 eV.", "At a charge of +3, it has 4 S at 2.44 to 2.70 Å. At a charge of +1, it has 3 S at 2.41 to 2.77 Å and 1 Sb at 2.82 Å, and one Sb atom has moved 1.4 Å away from it. At a charge of −1, it has 2 S at 2.38 to 2.86 Å, and 2 Sb atoms have moved 1.3 Å away from it.", "The defect's own relaxation in HSE06 gained 0.07 eV at +3, 0.05 eV at +2, 0.09 eV at +1, 0.06 eV at 0 and 0.10 eV at −1.", "The following capture's numbers are only for information, and aren't settled, since one of its two states isn't counted as stable. At a charge of −1 the defect can capture a hole from the valence-band top, which frees 1.11 eV. The atoms then rearrange, by 65.4 amu^½ Å in mass-weighted distance, and give 0.34 eV to phonons, so the emission peaks at 0.76 eV. Of that relaxation, 0.14 eV is the correction for the cell's size, mostly for the ions' polarisation beyond it. The motion and its forces are only those within the cell. An atom moves by 1.5 Å or more, so that distance is too long if a like site lies nearer. By the forces that set off that motion, the phonons' mean energy is 16 meV, and so the Huang–Rhys factor is 22. That makes the band 0.17 eV wide at half its height in the cold, and 0.32 eV at 300 K. The two states' parabolas cross 0.42 eV up, which is the classical barrier to capture without light. Any error in HSE06's gap passes into these energies. This capture is at the level (0/−1), 1.11 eV above the valence-band top and 0.73 eV below the conduction-band bottom. That isn't among the levels above, since the state at a charge of 0 misses being stable by 0.32 eV where it comes nearest. In that state, with one unpaired electron and 47% of the atoms' spin on one Sb, it has 3 S at 2.43 to 2.86 Å and 1 Sb at 2.82 Å, and one Sb atom has moved 1.5 Å away from it.", "The remaining notes are on the crystal's structure and ground state.", "Only estimates put some other structures of this formula higher, so one may still be lower. They rest partly on a stored DFT result in ABINIT's r²SCAN, shifted by a fit to the scale of our DFT code's r²SCAN+rVV10, and partly on a structure that a learned potential relaxed, and DFT didn't."]}, "run_times": {"this_property": ["Our DFT code, r²SCAN single point, 2 runs (20 atoms): 10 s (20 k-points) and 14 s (90 k-points) on 4 vCPUs.", "Our DFT code, r²SCAN single point with band energies, 6 runs (20 atoms): from 13 s (48 k-points, bands at 4 k-points) to 35 s (20 k-points, bands at 16 k-points) on 4 vCPUs, summing to 2.1 min.", "Our DFT code, HSE06 single point with band energies (20 atoms, 32 k-points, bands at 2 k-points): 1.9 min on 32 vCPUs (AMD EPYC).", "Our DFT code, r²SCAN DFPT Γ-point phonons, permittivity and Born charges with their ground state (20 atoms, 32 k-points, further k-points of its own for the field's response): 2.3 min on 16 vCPUs (AMD EPYC).", "Our DFT code, r²SCAN DFPT Γ-point phonons with their ground state (20 atoms, 126 k-points): 2.0 min on 16 vCPUs (AMD EPYC).", "pydefect, finite-size charge corrections, 54 runs: 2 to 4 s each on 4 vCPUs, summing to 2.0 min.", "Its runs, timed or not, include those on the perfect crystal, and the semilocal search for the defect's structures."]}}